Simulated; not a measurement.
{"formula": "Fr2FeS2", "space_group": "Ibam", "property": "refractive index and optical absorption", "method": {"name": "r²SCAN+rVV10 by independent particles, moved to HSE06's gap, without excitons, local fields, phonons or spin–orbit coupling", "program": "dft", "known_error": "We have no test on magnets, and in our tests on 54 other crystals with direct gaps over 1.2 eV, it missed the refractive index measured below the gap by 3% on average."}, "notes": ["HSE06 can open a false gap in a magnetic chalcogenide, pnictide or intermetallic compound of V, Cr, Fe, Co or Ni that is really a metal, or make a real gap far too wide: in one of our tests three times the measured one.", "The onsets share the error of HSE06's gap. In our tests on 44 magnetic insulators of 3d metals, HSE06 missed the measured gap, mostly an edge of absorption, by 0.7 eV on average, and was usually too wide.", "Coordinates of k are in the reciprocal axes of the conventional cell.", "The remaining notes are on the crystal's structure and ground state.", "Nearly all the compounds of Fr from which the hull is built are copies of like elements' compounds, so a missing competing phase is likelier than usual.", "r²SCAN's large moments can open a gap in a chalcogenide or pnictide of Fe, Co or Ni that is really a metal, as FeSe is, though a real gap may also be over twice as wide.", "r²SCAN+rVV10 can choose the wrong magnetic order, or give one to a crystal that really has none.", "r²SCAN puts the magnetic metals Cr, Fe and Co too low in energy beside many of their compounds, so this crystal's energy above the hull may be too high."], "caution": "Some of these results are doubtful; see the notes after them.", "structure": {"cell": {"a": 7.419, "b": 14.098, "c": 6.217}, "sites": [["Fr", "8j", 0.1659, 0.3476, 0], ["Fe", "4a", 0, 0, 0.25], ["S", "8j", 0.1682, 0.0896, 0]], "relaxed_in": "r²SCAN+rVV10", "starting_structure": "a guess, made by putting other elements into another crystal's structure, with its cell estimated from like compounds, by learned potentials and a fit to DFT's volumes"}, "values": {"refractive_index_at_long_wavelengths": 2.13, "electronic_permittivity": 4.53, "refractive_index_at_589_nm": 2.32, "refractive_index_at_589_nm_by_polarisation": {"along a": 2.09, "along b": 2.08, "along c": 2.72}, "birefringence_at_long_wavelengths": 0.342, "birefringence_at_589_nm": 0.638, "abbe_number": null, "onset_of_direct_absorption_at_1_per_μm_eV": 2.73, "onset_above_band_gap_eV": 0.43, "onset_of_direct_absorption_at_10_per_μm_eV": 2.78, "direct_absorption_at_589_nm_per_μm": 0, "efficiency_of_an_ideal_solar_cell_0.5_μm_thick_by_direct_absorption_percent": 7.3}, "ground_state": {"method": "r²SCAN+rVV10", "program": "dft", "energy_above_hull_meV_per_atom": 24, "magnetic_order": "ferromagnetic", "kind_of_order_is_decided_in_this_method": false}, "notes_on_the_results": {"notes": ["Every transition is moved up by 1.44 eV, which makes the least direct gap 2.43 eV, as in HSE06. The band gap in HSE06 is 2.30 eV, and without a phonon or the flip of a spin nothing is absorbed between the two.", "The transition across r²SCAN+rVV10's least direct gap, at the zone-boundary point k = (0, 1, 0), is forbidden or nearly so: its Kane energy 2|p|²/m is under 0.01 eV. The first transition at that point whose mean Kane energy is 1 eV or more lies 1.49 eV higher.", "Direct absorption that is under 1 per μm, but can still matter in a thick piece, begins at the least direct gap of 2.43 eV.", "Some polarisation reaches 1 per μm at 2.71 eV, and at 2.89 eV all of them do, a spread of 0.18 eV. By axis, it is first reached at 2.89 eV along a, 2.82 eV along b and 2.71 eV along c.", "Up to 9 eV, the mean ε₂, smoothed by 0.1 eV, has peaks of 6.4 at 2.9 eV, 4.8 at 5.8 eV and 4.4 at 7.9 eV.", "The mean index rises by 0.3440 from 656 to 486 nm, for an Abbe number of 3.8, which doesn't count, since the crystal absorbs at or near those wavelengths.", "Sunlight (AM1.5G) offers 8.9 mA/cm² above the band gap of 2.30 eV, of which a film 500 nm thick on a mirror, with no reflection at its front, absorbs 4.0 by direct transitions. With only the radiative loss of a perfect absorber with that gap, a film's efficiency would be 7.3%. That is as uncertain as the absorption near the edge.", "The shift exceeds the gap that it corrects, so the strength of the absorption near the edge is uncertain. Where that absorption is strong, the index is uncertain too, even at long wavelengths. In a magnet one shift for all transitions is crude, and those within an ion's own shell, which colour many such crystals, are missing.", "The remaining notes are on the crystal's structure and ground state.", "The magnetic order is undecided, since the lowest states are too close to rank with confidence.", "The gap depends on the order: in r²SCAN+rVV10 and on the same k-points, another state, with opposed spins and no net moment, has a gap that is 0.09 eV wider."]}, "run_times": {"this_property": ["HSE06 single point with band energies, 2 runs (10 atoms, 32 k-points, bands at 5 k-points, spin-polarised): 40 to 78 s each on 32 vCPUs (Intel Xeon).", "PBEsol+U single point, 2 runs (10 atoms, 9 k-points, spin-polarised): 19 to 21 s each on 4 vCPUs (Intel Xeon).", "PBEsol+U search for the lowest filling of the orbitals (10 atoms, 9 k-points, spin-polarised, light settings): 87 s on 4 vCPUs (Intel Xeon).", "r²SCAN+rVV10 single point with independent-particle optics, 2 runs (10 atoms, 128 k-points, spin-polarised): 61 s (1 k-point for the optics, 27 empty bands) and 6.5 min (67 empty bands, k·p interpolation between the k-points) on 16 vCPUs (Intel Xeon).", "Together these used 3.2 vCPU-hours."]}}